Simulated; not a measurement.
{"formula": "ZnP2S6", "space_group": "C2/c", "property": "point defect", "of": {"defect": "Zn vacancy"}, "method": {"name": "r²SCAN supercell at one k-point, searched from several starting structures in PBEsol, corrected for its size, and set against HSE06's band edges", "program": "VASP 6.6.1, with our DFT code for the band edges and the permittivity, and pydefect 0.10.1 for the correction"}, "notes": ["Charges from +2 to −2 were calculated, in a supercell of 54 atoms whose images lie 11.2 Å apart. There, at one mean-value k-point, away from Γ, VASP relaxed 34 defect structures with PBEsol, and then, with r²SCAN, the best at each charge that the defect held. A relaxation stops, often at its first step in the second functional, once it is predicted to gain under 4 meV more in the first or 8 meV in the second, and that gain is counted. One that runs out of steps may have up to 50 meV left. The size correction (after Kumagai and Oba) uses a static permittivity of 7.5 to 10.8 by axis.", "The remaining notes are on the crystal's structure and ground state.", "The gap in r²SCAN is typically 20 to 30% too narrow, by our tests."], "caution": "Some of these results are doubtful; see the notes after them.", "values": {"host_band_gap_eV": 3.04, "stable_charges": [2, 0, -2], "further_charges_may_be_stable": true, "transition_levels": [{"charges": "+2/0", "above_valence_band_eV": 0.72, "below_conduction_band_eV": 2.33}, {"charges": "0/-2", "above_valence_band_eV": 1.23, "below_conduction_band_eV": 1.82}], "formation_energy_with_fermi_level_at_valence_band_top_eV": {"+2": -0.43, "+1": 0.76, "0": 1.01, "-2": 3.46}, "formation_energy_with_fermi_level_in_mid_gap_eV": 0.42, "growth_for_these_energies": {"favours_the_defect": "most", "chemical_potentials_from_elements_at_0_K_eV": {"Zn": -2.0}, "in_equilibrium_with": ["the phases into which the crystal would decompose, in its place", "solid P₂S₇ from the Materials Project", "solid P₄S₁₀ from the Materials Project", "solid Zn₄(P₂S₆)₃ from the Materials Project"]}}, "structure": {"cell": {"a": 12.508, "b": 12.54, "c": 5.671, "beta": 116.63}, "sites": [["Zn", "4e", 0, 0.2132, 0.25], ["P", "8f", 0.219, 0.4152, 0.3005], ["S", "8f", 0.1067, 0.0864, 0.5923], ["S", "8f", 0.1299, 0.2854, 0.1034], ["S", "8f", 0.1515, 0.44, 0.5793]], "relaxed_in": "r²SCAN", "starting_structure": "a calculated one from the Alexandria database"}, "ground_state": {"method": "r²SCAN", "program": "our DFT code", "energy_above_hull_meV_per_atom": 45, "magnetic_order": "none"}, "notes_on_the_results": {"notes": ["Aligned by the mean electrostatic potential, HSE06's valence-band top lies 0.44 eV below r²SCAN's, and its conduction-band bottom 0.26 eV above r²SCAN's, whose gap is 2.35 eV with the supercell's settings. Unless it is said below, a deep level stays put while those edges move, so its depth changes by that edge's shift.", "The level (+2/0) takes more than one electron at once (negative U), and there the charge +1 lies 0.47 eV higher. The level (0/−2) takes more than one electron at once, but there the charge −1 lies 0.04 eV higher with its hole self-trapped (and its self-interaction taken out), so near that a negative U isn't shown.", "At a charge of −2, its 4 nearest S (at first 2.32 to 2.40 Å away) move about 0.05 Å inwards. At a charge of 0, one S atom nearby moves 1.3 Å towards the site, and then has 1 S at 2.02 Å and 1 P at 2.18 Å. At a charge of +2, one S atom nearby moves 2.2 Å, into the empty site, and then has 2 S at 2.03 to 2.08 Å.", "These energies put the crystal 45 meV per atom above its competing phases of other formulas, so it is taken as level with them, which narrows the chemical potentials' range or fixes them.", "The following capture's numbers are only for information, and aren't settled, since one of its two states is never stable. At a charge of −1 the defect can capture an electron from the conduction-band bottom, which frees 1.85 eV. The atoms then move, by 3.0 amu^½ Å in mass-weighted distance, and give 0.68 eV to phonons, so the emission peaks at 1.17 eV. Of that relaxation, 0.13 eV is the correction for the cell's size, mostly for the ions' polarisation beyond it. The motion and its forces are only those within the cell. By the forces that set off that motion, the phonons' mean energy is 37 meV, and so the Huang–Rhys factor is 18. That makes the band 0.38 eV wide at half its height in the cold, and 0.48 eV at 300 K. The two states' parabolas cross 0.50 eV up, which is the classical barrier to capture without light. Any error in HSE06's gap passes into these energies. This capture is at the level (−1/−2), 1.19 eV above the valence-band top and 1.85 eV below the conduction-band bottom. That isn't among the levels above, since the state at a charge of −1 misses being stable by 0.04 eV where it comes nearest. In that state the hole traps itself. It is shared by two S, which close from 3.41 to 3.09 Å and hold 52% and 35% of its orbital.", "At a charge of +2 at least one starting structure didn't settle, or rearranged the whole cell, and is left out. At a charge of 0 or above, the vacancy's holes can bond the anions around it in many ways. So further starting structures brought those anions together, or moved one towards the empty site. The most promising new structures, if any, were also relaxed in r²SCAN, and count where it finds them clearly lower. A still lower one isn't ruled out.", "With the Fermi level at the valence-band top, the formation energy is 2.27 eV at a charge of −1. By these runs that charge is never stable.", "With the Fermi level less than 0.21 eV above the valence-band top, or less than 1.31 eV below the conduction-band bottom, its energy is below zero, so it would form until it had pushed the Fermi level back.", "Only the nearest neighbours are listed, so longer bonds may be left out. HSE06 often makes so wide a gap too narrow, by a few tenths of an eV or, in the widest, by over 2 eV, so levels may lie further from one edge or both than is given, and one just inside the true gap may be missed. The edges' error also passes into the formation energies of charged states, and of those with a shallow or localised carrier."], "on_the_method": {"known_error": "This sort of defect wasn't checked systematically, but donors' levels deeper than 0.1 eV were 0.4 eV from measured ones on average, and anion vacancies' 0.6 eV; formation energies were 0.5 eV off for Schottky and Frenkel pairs, nearly all in halides, and a like calculation of neutral oxygen vacancies was 0.8 eV off."}}, "run_times": {"this_property": ["Our DFT code, r²SCAN single point (18 atoms, 24 k-points): 16 s on 4 vCPUs (Intel Xeon).", "Our DFT code, HSE06 single point with band energies (18 atoms, 24 k-points, bands at 3 k-points): 69 s on 16 vCPUs (AMD EPYC).", "Our DFT code, r²SCAN single point with band energies (18 atoms, 45 k-points, bands at 4 k-points): 18 s on 4 vCPUs (Intel Xeon).", "Our DFT code, r²SCAN DFPT Γ-point phonons, permittivity and Born charges with their ground state (18 atoms, 45 k-points, further k-points of its own for the field's response): 35 s on 16 vCPUs (AMD EPYC).", "pydefect, finite-size charge corrections, 36 runs: 2 to 4 s each on 4 vCPUs, summing to 80 s.", "Its runs, timed or not, include those on the perfect crystal, and any on an element, but not those behind its hull of competing phases."]}}